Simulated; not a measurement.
{"material": "amorphous Zr₅₀Hf₂₅Y₂₅ oxide", "nominal_atomic_percent": {"Hf": 8.7, "O": 65.22, "Y": 8.7, "Zr": 17.39}, "how_its_cells_were_made": "The learned potential PET-MAD-S 1.6 cooled 6 melts of about 100 atoms (starting temperature 4200 to 4500 K) at 93 to 890 K/ps, with its pressure corrected to DFT's, to 45% of their starting temperature, and then to 300 K in a few ps. VASP, in r²SCAN+rVV10 without spin, then relaxed each glass's atoms and volume at 0 K. Springs kept the hot anions from pairing. So fast a quench leaves more disorder than a real glass has, and the composition may really crystallise or unmix.", "cell": "Number 3 of 6. One cell's values scatter about the glass's.", "atoms_in_the_cell": {"Hf": 9, "O": 64, "Y": 8, "Zr": 17}, "structure": {"method": "A learned potential's quench, last relaxed in r²SCAN+rVV10 by our DFT code.", "cubic_cell_side_angstrom": 10.749, "positions_angstrom": {"Hf": [[2.22, 9.92, 8.56], [7.79, 6.75, 1.05], [1.5, 4.07, 8.17], [3.06, 9.53, 1.02], [5.66, 9.2, 3.08], [0.31, 0.79, 5.92], [4.53, 4.65, 8.01], [6.98, 1.74, 7.26], [10.25, 4.49, 0.06]], "O": [[0.71, 5.21, 6.6], [9.85, 10.62, 4.1], [4.05, 4.72, 3.4], [8.54, 5.57, 10.02], [6.86, 5.06, 3.87], [8.33, 5.92, 6.73], [3.24, 2.62, 8.78], [5.96, 10.51, 10.48], [1.28, 8.13, 8.6], [6.17, 7.71, 1.91], [6.59, 1.88, 9.22], [1.51, 5.39, 3.43], [6.34, 5.37, 8.5], [4.19, 2.11, 4.94], [10.71, 9.72, 6.74], [0.38, 8.19, 3.2], [2.19, 0.45, 7.07], [3.99, 8.92, 8.04], [5.12, 0.61, 7.45], [3.63, 2.33, 1.38], [6.75, 7.53, 10.16], [9.38, 8.16, 8.53], [4.83, 5.47, 6.05], [3.51, 8.18, 2.67], [7.11, 10.7, 6.01], [0.37, 2.5, 7.23], [2.03, 7.69, 5.52], [4.62, 10.6, 1.96], [1.36, 8.72, 0.25], [3.38, 10.67, 10.08], [7.48, 2.91, 5.6], [2.92, 5.63, 8.66], [8.66, 2.13, 2.39], [6.4, 2.51, 0.8], [4.19, 10.01, 4.44], [1.73, 0.15, 4.65], [8.43, 3.21, 8.08], [2.02, 2.45, 3.43], [6.46, 5.13, 0.98], [0.46, 5.53, 9.25], [8.57, 7.37, 2.99], [6.78, 8.6, 7.82], [8.98, 5.08, 1.78], [0.53, 3.08, 9.69], [6.22, 8.1, 4.72], [9.08, 8.3, 0.7], [8.89, 2.79, 10.56], [2.9, 5.37, 0.71], [9.58, 5.55, 4.54], [0.58, 0.18, 9.33], [8.79, 10.72, 9.4], [7.42, 10.2, 2.75], [3.92, 7.88, 10.71], [10.16, 2.26, 4.72], [9.09, 0.96, 7.01], [5.04, 3.79, 9.86], [5.45, 3.11, 6.99], [6.18, 2.46, 3.42], [2.92, 3.82, 6.64], [1.99, 10.62, 2.28], [0.51, 3.52, 1.57], [8.9, 8.25, 5.71], [0.39, 6.22, 0.87], [9.92, 10.63, 1.22]], "Y": [[0.13, 7.38, 6.84], [9.53, 3.93, 6.1], [5.26, 9.4, 6.32], [2.69, 5.54, 5.26], [4.59, 6.24, 1.72], [7.77, 0.77, 0.57], [8.0, 1.19, 4.27], [0.13, 1.56, 2.65]], "Zr": [[7.77, 6.79, 8.49], [5.55, 3.8, 4.92], [2.42, 3.94, 2.14], [1.88, 6.72, 10.21], [10.25, 9.35, 10.14], [2.11, 9.02, 4.04], [3.52, 1.1, 3.28], [3.65, 1.83, 6.89], [9.39, 9.28, 2.69], [7.31, 3.66, 2.26], [9.91, 1.79, 8.91], [8.65, 9.67, 7.12], [7.09, 3.83, 9.8], [4.65, 1.84, 10.4], [7.81, 6.69, 4.87], [10.52, 6.16, 2.87], [5.4, 8.91, 9.57]]}}, "density": {"method": "The volume that VASP's r²SCAN+rVV10 gave after the learned potential's quench.", "known_error": "It was 4% from the measured density (root mean square) in 45 oxide glasses and dense films.", "g_per_cm3": 6.54}, "thermal_conductivity": {"method": "Calculated by the harmonic theory of Allen and Feldman, in r²SCAN+rVV10 without spin, by our plane-wave PAW DFT code. That relaxed the cell's atoms again at its volume, to 0.003 eV/Å, and found its force constants by perturbation theory, at 500 eV and Γ. They were interpolated to 4×4×4 wavevectors, with the long-ranged forces of the Born charges. A mode's diffusivity sums its couplings to the others by the heat flux, and we gave that sum's delta function a Gaussian's standard deviation of 1.1 meV, which is four spacings of the lower half of the modes. The modes have Bose–Einstein statistics, and the structure is frozen at every temperature. Anharmonicity, the long free paths of sound waves, any electrons' heat and a film's interfaces are left out.", "known_error": "It usually reads low, and it failed its check on films. For about 55 bulk oxide glasses at room temperature, it gave a median 0.8 of the measured value, and 0.65 to 1.1 for eight in ten. About a quarter of those were measured as diffusivities, which we multiplied by our own heat capacities. For 19 oxide and nitride films the median was 0.8 too, but that range was 0.5 to 1.6, and it predicted the changes between one laboratory's films no better than assuming none. In–Zn and In–Ga–Zn oxides read 0.45 to 0.75, and no oxide of Hf or Zr could be checked. Other temperatures are nearly unchecked, and the cold values can be much lower still, as Si₃N₄'s was at 100 K.", "at_300_k_w_per_m_k": 0.942, "along_x_y_and_z_at_300_k_w_per_m_k": [0.901, 0.977, 0.948], "by_temperature_w_per_m_k": {"100 K": 0.458, "150 K": 0.648, "200 K": 0.783, "250 K": 0.877, "300 K": 0.942, "400 K": 1.02, "500 K": 1.06, "600 K": 1.09}}, "dielectric_response": {"method": "Perturbation theory in r²SCAN+rVV10 by our DFT code, on a shifted 2×2×2 mesh, with the ions' part from the harmonic modes at Γ. One soft mode can dominate that part in a cell.", "known_error": "These weren't themselves checked against measurements. In 356 oxide cells both constants were a median 2% above those of a method in VASP, whose static constant erred by about 25% against measured oxides. That one was 1.6 to 1.8 times too high for five of nine films with much La or Zr, and only 0.4 to 0.6 of the four highest measured constants, those of Nb₂O₅, SrTa₂O₆, LaLuO₃ and a bismuth borate.", "electronic_dielectric_constant": 4.47, "static_dielectric_constant": 22.3, "mean_born_charges_e": {"Hf": 4.96, "O": -2.54, "Y": 3.9, "Zr": 5.1}}, "notes_on_the_results": {"remarks": ["3 of the 6 melts showed Bragg peaks at first, and ended amorphous only when cooled again, faster."]}, "run_times": ["r²SCAN+rVV10 relaxation, perturbation theory with a field and Allen–Feldman sums in our DFT code (98 atoms): 619 s on 16 vCPUs (AMD EPYC)."]}